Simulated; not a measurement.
{"material": "amorphous SiO₂/largely crystalline HfO₂ with an oxide layer of Ra, at 3.6×10¹⁴ cations/cm²", "family": "thinner and thicker dipole layers between amorphous silica and largely crystalline hafnia", "design": {"dopant": "Ra", "codopant": null, "share": 50, "cations": 4}, "added_cations_1e14_per_cm2": {"Ra": 3.63}, "method": "Learned potentials made this structure. NEP89 quenched the two films, and PET-MAD relaxed them, and then, with every mass set to 25 u, melted the middle of the stack at 5000 K, held it at 3200 K for 4.5 ps, cooled it to 1400 K in 9 ps and then to 100 K, and relaxed it. r²SCAN at 500 eV (PAW, Γ point, dipole correction) then relaxed it for up to 12 steps, towards 0.12 eV/Å. Atoms tagged 0 stayed where the potentials put them, and those tagged 2 moved as one body. The undoped stacks' and crystalline oxides' values were calculated beforehand in the DFT code, with the same PAW files. A threshold shift is the vacuum step of a blank, which is the same stack with a layer of HfO₂, less this stack's. The blank's layer has as many cations as this one. What HSE06 adds to the blank is taken from a blank with eight. No cell was tested for whether bonds still join the silica to the hafnia.", "check_against_measurements": "At this dose the method failed its check. With La, Al and Y, mean shifts from the blank were 0.165 V off, where predicting no shift gives 0.166, though the three came out in the measured order. From the stack with no layer, which wasn't the check's zero, they were 0.05 V off. The measured values were interpolated or scaled from other doses, and the other elements and quantities are unchecked at this one. No measured shift was compared for Ra.", "limits": "There is no silicon channel, gate metal or fixed charge, and the layer was put at the interface by hand. The potentials have no explicit long-range electrostatics. PET-MAD's energies favour large dipoles more than r²SCAN's do, so it probably exaggerates differences between layers. The slab's free faces can set its gap. The melt's height is fixed by an assumed volume for each oxide, which the added thickness mostly repeats.", "note": "This is one small glass. Its step scatters from glass to glass by 0.6 to 1.2 V, depending on the layer, so only the mean of many is a prediction. A state's shares are as the DFT code divides it among the atoms, and another division would give other shares.", "zero_of_the_shifts": "The blank only adds HfO₂ to HfO₂, which should shift nothing, yet its vacuum step lies 0.21 ± 0.05 V from that of the stack with no layer, for an unknown cause. So the zero of these shifts is unsure by about that much, and those from the blank were mostly more negative than the measured ones.", "threshold_shift_of_all_cells_V": {"mean": -0.875, "standard_error": 0.082, "cells": 128, "mean_from_the_stack_with_no_layer": -0.662}, "r2SCAN": {"vacuum_step_hafnia_less_silica_eV": -0.228, "slab_gap_eV": 3.894, "highest_filled_state_shares": {"O": 0.95, "Si": 0.0, "Hf": 0.05, "Ra": 0.0}, "lowest_empty_state_shares": {"O": 0.6, "Si": 0.05, "Hf": 0.31, "Ra": 0.05}, "threshold_shift_V": -0.45, "largest_force_left_eV_per_angstrom": 0.067, "dopants": {"Ra": {"effective_coordination_number": 6.81, "oxygen_bond_angstrom": 2.816, "share_of_its_oxygens_on_Si": 0.08, "share_of_its_oxygens_on_Hf": 0.96}}, "Si_O_Si_bridges": 46, "oxygens_on_one_Si": 4, "O_O_bonds": 0}, "structure_from_the_learned_potentials": {"cell_angstrom": [10.5, 10.5, 28.0], "elements": "O Si O Si O O O O O O Si O Si O O O O Si O Si O O O Si O O Si O O O O Si Si Si O O Si O Si O O O O O O O Si Si Si O Si O Si Si O Si O O O O Si O Si Si O O O O O O Si O O Hf O O O O O O O Hf O O Hf O O Hf Hf Hf Hf O O O O O Hf O O O O O Hf O Hf Hf Hf O Hf O Hf Hf O O O Hf O Hf Hf O O O O Hf O O O O O O Hf O O Hf O O Hf O O Hf Hf O O O Ra O O O O Ra Ra Ra", "tags": "10001100010110110101101110011001111100011100111000100111100001000000010011211212221112221112221121211221212112211211211221221222211222112112221111111111", "positions_angstrom": [[1.428, 2.799, 10.364], [8.499, 0.38, 6.272], [6.005, 5.307, 7.864], [9.253, 5.872, 6.807], [7.527, 2.488, 11.671], [7.013, 4.047, 9.758], [2.183, 1.842, 8.053], [8.112, 10.235, 7.715], [0.698, 2.908, 6.132], [6.394, 9.13, 9.462], [9.8, 2.844, 6.979], [9.688, 5.394, 10.177], [0.97, 1.747, 9.209], [5.594, 0.103, 7.246], [0.271, 4.05, 12.273], [8.51, 0.094, 11.011], [1.512, 9.627, 7.721], [6.585, 8.242, 10.811], [10.091, 1.973, 8.316], [9.125, 6.834, 9.652], [4.417, 3.79, 9.66], [7.318, 10.379, 5.26], [6.754, 1.178, 9.408], [4.176, 4.624, 11.02], [5.883, 0.562, 11.746], [7.854, 5.862, 5.975], [1.434, 7.113, 5.958], [0.199, 9.292, 12.276], [2.866, 8.473, 9.652], [1.994, 0.681, 5.692], [9.397, 4.352, 7.346], [0.491, 7.807, 11.621], [10.059, 0.201, 11.508], [1.646, 3.211, 11.93], [2.09, 7.543, 11.854], [3.757, 6.077, 10.442], [5.011, 2.874, 6.057], [5.503, 6.865, 5.757], [4.252, 7.87, 5.765], [7.668, 7.108, 10.354], [3.229, 9.98, 12.416], [0.527, 0.495, 10.232], [9.069, 6.907, 8.07], [4.816, 9.271, 5.049], [10.294, 7.882, 10.164], [2.958, 4.17, 11.929], [7.054, 4.002, 11.383], [2.5, 8.381, 8.113], [2.096, 2.129, 6.448], [8.59, 2.023, 6.25], [3.413, 7.577, 10.85], [5.71, 4.23, 5.476], [5.738, 3.947, 8.74], [9.733, 5.14, 11.777], [8.185, 4.875, 12.197], [7.179, 1.073, 10.968], [1.948, 2.16, 13.097], [1.685, 7.072, 7.577], [0.053, 6.23, 5.839], [9.991, 10.393, 5.966], [1.025, 9.971, 6.191], [5.588, 4.561, 11.864], [6.66, 10.376, 8.427], [6.28, 5.552, 6.263], [3.852, 8.416, 7.231], [5.303, 1.534, 5.175], [3.381, 3.003, 6.023], [5.571, 2.79, 7.602], [1.128, 8.597, 5.363], [9.972, 1.149, 12.796], [5.718, 0.02, 5.622], [2.946, 6.941, 5.272], [8.51, 5.44, 19.179], [6.026, 1.642, 15.858], [6.414, 9.253, 21.131], [6.965, 8.667, 12.324], [4.27, 2.791, 15.625], [6.411, 4.006, 21.133], [4.013, 7.994, 17.632], [8.164, 3.68, 22.944], [8.163, 8.931, 22.944], [4.661, 5.12, 21.426], [0.084, 0.429, 18.255], [5.624, 10.464, 17.087], [9.22, 1.442, 14.614], [9.912, 9.254, 21.128], [1.17, 1.238, 22.891], [8.162, 10.369, 21.418], [1.472, 6.003, 15.72], [3.911, 3.754, 17.534], [4.987, 8.84, 16.049], [9.915, 1.279, 20.937], [4.664, 1.238, 22.89], [2.91, 4.007, 21.133], [4.383, 5.121, 19.108], [2.305, 2.696, 17.396], [4.664, 10.368, 21.419], [4.735, 10.436, 19.4], [1.16, 3.678, 22.951], [4.92, 8.076, 11.295], [2.279, 0.289, 15.242], [6.413, 6.53, 20.942], [2.912, 7.784, 22.523], [1.321, 7.863, 18.597], [2.912, 2.531, 22.518], [2.161, 9.339, 13.948], [9.913, 2.533, 22.519], [1.178, 7.737, 14.743], [2.138, 2.45, 15.09], [1.158, 8.931, 22.945], [1.162, 5.118, 21.426], [10.103, 6.645, 18.694], [2.98, 5.578, 16.973], [2.915, 1.284, 20.931], [10.392, 5.781, 16.835], [2.861, 6.609, 18.792], [4.658, 3.678, 22.947], [9.01, 10.157, 17.567], [5.111, 9.698, 12.883], [9.916, 4.003, 21.132], [8.155, 1.241, 22.888], [1.8, 4.401, 14.743], [1.169, 6.49, 22.895], [1.161, 10.37, 21.418], [7.897, 10.284, 19.276], [2.917, 6.534, 20.939], [2.911, 9.258, 21.136], [9.912, 6.53, 20.941], [8.164, 6.49, 22.897], [5.58, 0.018, 14.636], [6.285, 0.957, 18.838], [6.411, 1.28, 20.932], [4.664, 8.928, 22.944], [6.413, 7.782, 22.523], [1.211, 5.32, 19.275], [9.026, 8.137, 17.787], [9.913, 7.786, 22.52], [6.454, 7.687, 15.871], [7.773, 1.351, 17.198], [6.41, 2.533, 22.516], [8.164, 5.12, 21.424], [4.663, 6.487, 22.901], [5.537, 2.598, 17.871], [7.456, 2.289, 14.671], [10.151, 3.068, 18.332], [0.152, 2.309, 15.589], [9.13, 10.156, 15.448], [10.192, 6.609, 12.417], [3.915, 8.449, 14.381], [6.602, 7.222, 18.554], [8.574, 7.788, 14.482], [2.512, 10.356, 17.975]]}, "structure_after_r2SCAN": {"cell_angstrom": [10.5, 10.5, 28.0], "elements": "O Si O Si O O O O O O Si O Si O O O O Si O Si O O O Si O O Si O O O O Si Si Si O O Si O Si O O O O O O O Si Si Si O Si O Si Si O Si O O O O Si O Si Si O O O O O O Si O O Hf O O O O O O O Hf O O Hf O O Hf Hf Hf Hf O O O O O Hf O O O O O Hf O Hf Hf Hf O Hf O Hf Hf O O O Hf O Hf Hf O O O O Hf O O O O O O Hf O O Hf O O Hf O O Hf Hf O O O Ra O O O O Ra Ra Ra", "tags": "10001100010110110101101110011001111100011100111000100111100001000000010011211212221112221112221121211221212112211211211221221222211222112112221111111111", "positions_angstrom": [[1.383, 2.826, 10.354], [8.499, 0.38, 6.272], [6.005, 5.307, 7.864], [9.253, 5.872, 6.807], [7.605, 2.507, 11.624], [6.989, 4.073, 9.772], [2.183, 1.842, 8.053], [8.112, 10.235, 7.715], [0.698, 2.908, 6.132], [6.364, 9.157, 9.464], [9.8, 2.844, 6.979], [9.65, 5.423, 10.18], [0.97, 1.753, 9.214], [5.594, 0.103, 7.246], [0.207, 4.072, 12.256], [8.535, 0.101, 10.971], [1.512, 9.627, 7.721], [6.57, 8.296, 10.841], [10.091, 1.973, 8.316], [9.115, 6.873, 9.662], [4.4, 3.796, 9.63], [7.318, 10.379, 5.26], [6.806, 1.206, 9.357], [4.164, 4.635, 10.993], [5.886, 0.64, 11.656], [7.854, 5.862, 5.975], [1.434, 7.113, 5.958], [0.215, 9.321, 12.25], [2.885, 8.481, 9.636], [1.994, 0.681, 5.692], [9.397, 4.352, 7.346], [0.493, 7.822, 11.636], [10.081, 0.215, 11.483], [1.607, 3.271, 11.918], [2.09, 7.513, 11.802], [3.853, 6.11, 10.401], [5.011, 2.874, 6.057], [5.503, 6.865, 5.757], [4.252, 7.87, 5.765], [7.663, 7.177, 10.349], [3.219, 10.078, 12.334], [0.556, 0.485, 10.201], [9.069, 6.907, 8.07], [4.816, 9.271, 5.049], [10.305, 7.893, 10.165], [2.879, 4.277, 11.844], [7.041, 4.003, 11.402], [2.5, 8.381, 8.113], [2.096, 2.129, 6.448], [8.59, 2.023, 6.25], [3.429, 7.585, 10.84], [5.71, 4.23, 5.476], [5.738, 3.947, 8.74], [9.686, 5.189, 11.784], [8.139, 4.922, 12.201], [7.22, 1.1, 10.923], [1.973, 2.25, 13.086], [1.685, 7.072, 7.577], [0.053, 6.23, 5.839], [9.991, 10.393, 5.966], [1.025, 9.971, 6.191], [5.547, 4.481, 11.876], [6.66, 10.376, 8.427], [6.28, 5.552, 6.263], [3.852, 8.416, 7.231], [5.303, 1.534, 5.175], [3.381, 3.003, 6.023], [5.571, 2.79, 7.602], [1.128, 8.597, 5.363], [10.021, 1.208, 12.732], [5.718, 0.02, 5.622], [2.946, 6.941, 5.272], [8.538, 5.745, 19.107], [6.016, 1.924, 15.741], [6.453, 9.542, 21.047], [6.938, 8.761, 12.335], [4.302, 3.119, 15.514], [6.45, 4.295, 21.048], [4.033, 8.287, 17.598], [8.203, 3.969, 22.859], [8.203, 9.22, 22.86], [4.701, 5.41, 21.342], [0.08, 0.721, 18.143], [5.564, 10.811, 16.999], [9.234, 1.637, 14.527], [9.951, 9.543, 21.043], [1.209, 1.527, 22.807], [8.201, 10.658, 21.334], [1.522, 6.205, 15.594], [3.965, 4.058, 17.42], [4.956, 9.157, 16.008], [9.955, 1.569, 20.852], [4.703, 1.527, 22.806], [2.949, 4.296, 21.049], [4.394, 5.396, 19.026], [2.37, 2.97, 17.293], [4.703, 10.657, 21.334], [4.814, 10.719, 19.331], [1.2, 3.967, 22.867], [4.907, 8.123, 11.303], [2.353, 0.501, 15.239], [6.452, 6.819, 20.857], [2.951, 8.073, 22.438], [1.34, 8.127, 18.538], [2.951, 2.82, 22.434], [2.159, 9.582, 13.916], [9.952, 2.823, 22.435], [1.195, 7.937, 14.625], [2.154, 2.646, 15.09], [1.197, 9.22, 22.861], [1.202, 5.408, 21.341], [10.132, 6.896, 18.592], [3.011, 5.868, 16.858], [2.954, 1.573, 20.846], [10.428, 6.034, 16.697], [2.883, 6.886, 18.705], [4.698, 3.967, 22.862], [9.038, 10.426, 17.473], [5.107, 9.822, 12.854], [9.955, 4.292, 21.048], [8.195, 1.53, 22.804], [1.809, 4.59, 14.633], [1.208, 6.78, 22.81], [1.2, 10.659, 21.333], [7.898, 10.532, 19.173], [2.956, 6.823, 20.854], [2.95, 9.548, 21.052], [9.951, 6.819, 20.857], [8.204, 6.779, 22.812], [5.514, 0.306, 14.528], [6.326, 1.264, 18.731], [6.45, 1.57, 20.848], [4.703, 9.217, 22.86], [6.453, 8.071, 22.439], [1.241, 5.588, 19.177], [9.092, 8.395, 17.642], [9.952, 8.075, 22.436], [6.463, 8.079, 15.856], [7.778, 1.588, 17.075], [6.45, 2.822, 22.432], [8.204, 5.409, 21.339], [4.702, 6.776, 22.816], [5.591, 2.918, 17.763], [7.474, 2.518, 14.555], [10.155, 3.363, 18.254], [0.152, 2.534, 15.485], [9.179, 10.375, 15.364], [10.159, 6.646, 12.433], [3.899, 8.666, 14.355], [6.628, 7.742, 18.582], [8.736, 7.824, 14.737], [2.556, 10.658, 18.034]]}, "run_times": ["melt and quench of 2 cells with the learned potential PET-MAD, 64 runs (152 atoms): 1,861 to 4,522 s each on 4 vCPUs (AMD EPYC, Intel Xeon).", "r²SCAN relaxation, 128 runs (152 atoms): 225 to 1,373 s each on 16 vCPUs (AMD EPYC, Intel Xeon).", "HSE06 single point, 4 runs (152 atoms): 377 to 443 s each on 16 vCPUs (AMD EPYC)."]}